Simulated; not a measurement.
{"material": "amorphous Sb₂₈Te₇₂", "nominal_atomic_percent": {"Sb": 28.0, "Te": 72.0}, "how_its_cells_were_made": "A learned potential (a NEP) cooled 6 melts of about 100 atoms (starting temperature 1200 K) at 0.7 to 2.1 K/ps, under 0.3 GPa, and another, PET-MAD, annealed them. VASP, in r²SCAN+rVV10 without spin, then relaxed each glass's atoms and volume at 0 K. The melts were cooled under a load, which was chosen to bring six trial glasses near their measured densities. So fast a quench leaves more disorder than a real glass has, and the composition may really crystallise or unmix.", "remarks": ["Some of these results are doubtful; see the notes after them."], "cells": 5, "density": {"method": "The volume that VASP's r²SCAN+rVV10 gave after the learned potential's quench.", "known_error": "It was about 4% under the measured density in 32 chalcogenide glasses and films.", "g_per_cm3": 5.87}, "thermal_conductivity": {"method": "Calculated by the harmonic theory of Allen and Feldman, in r²SCAN+rVV10 without spin, by our plane-wave PAW DFT code. That relaxed each cell's atoms again at its volume, to 0.003 eV/Å, and found its force constants by perturbation theory, at 300 eV and Γ. They were interpolated to 4×4×4 wavevectors, with the long-ranged forces of the Born charges. Those forces are left out in cells 1, 2, 3 and 5, and the levels there are smeared by 0.05 eV. A mode's diffusivity sums its couplings to the others by the heat flux, and we gave that sum's delta function a Gaussian's standard deviation of 0.26 meV, which is four spacings of the lower half of the modes. The modes have Bose–Einstein statistics, and the structure is frozen at every temperature. Anharmonicity, the long free paths of sound waves, any electrons' heat and a film's interfaces are left out.", "known_error": "It usually reads low, and it failed its check on changes. For about 35 chalcogenide glasses and films at room temperature, it gave a median of about 0.75 of the measured value, and 0.6 to 1.15 for eight in ten. Most bulk selenides read about 0.7, as did Ge₂Sb₂Te₅, the best-measured film, while one laboratory's films and two Te-rich glasses mostly read high. It followed the changes among bulk Ge–Ga–Se glasses, but among like tellurides it did worse than assuming none. Other temperatures are unchecked, and many such glasses soften or crystallise below 600 K.", "numerical_tests": "In tests on about ten chalcogenide cells, another k-point moved the value at 300 K by up to 4%, and the recommended 500 eV by about 1% at most. Leaving out the Born charges' forces lowered it by 2 to 6%. VASP's force constants, with our own sum, gave 7% more in one cell. Twice the atoms moved GeSe₂'s by −1 ± 3%.", "cautions": ["Some of these results are doubtful; see the notes after them."], "at_300_k_w_per_m_k": 0.158, "its_standard_error_over_the_cells": 0.004, "by_cell_at_300_k_w_per_m_k": {"1": 0.166, "2": 0.157, "3": 0.152, "4": 0.149, "5": 0.168}, "thermal_diffusivity_at_300_k_mm2_per_s": 0.139, "by_temperature_w_per_m_k": {"100 K": 0.148, "150 K": 0.154, "200 K": 0.157, "250 K": 0.158, "300 K": 0.158, "400 K": 0.159, "500 K": 0.159, "600 K": 0.159}, "notes_on_the_results": {"cautions": ["In cells 2 and 5, some interpolated modes away from Γ are imaginary, and are left out.", "Cell 2: Its response to a field was very uneven, or off by over 10% by the program's estimate, so it was run again without the field.", "Cell 5: It had an imaginary mode of 6.3 cm⁻¹ at Γ, and was pushed along that and relaxed again."]}}, "minimum_thermal_conductivity": {"method": "Cahill and Pohl's formula, for comparison, with the speeds of sound from Voigt's averages of VASP's r²SCAN+rVV10 elastic constants. For those a learned potential proposed how the ions follow a strain.", "known_error": "It reads high. For about 35 chalcogenides, the value at 300 K was a median 1.3 times the measured one, and 1.1 to 2.1 for eight in ten. Such cells' Young's moduli average about 14% under the measured ones, so the speeds are probably a little low.", "longitudinal_and_transverse_speeds_km_per_s": [2.19, 1.13], "at_300_k_w_per_m_k": 0.23, "at_high_temperature_w_per_m_k": 0.23}, "thermodynamics": {"method": "Our harmonic sums over the same r²SCAN+rVV10 modes of our DFT code, at constant volume.", "known_error": "They weren't checked against measurements. They leave out anharmonicity, expansion, the glass transition and the configurational entropy.", "heat_capacity_j_per_g_k": {"100 K": 0.169, "150 K": 0.184, "200 K": 0.19, "250 K": 0.192, "300 K": 0.194, "400 K": 0.196, "500 K": 0.196, "600 K": 0.197}, "vibrational_entropy_at_300_k_j_per_k_and_mole_of_atoms": 51.2, "zero_point_energy_mev_per_atom": 16.3}, "vibrations": {"method": "Our sums over the same harmonic r²SCAN+rVV10 modes and Allen–Feldman diffusivities of our DFT code, with the cells pooled. A participation ratio is 1 where all atoms share a mode's energy equally.", "known_error": "They weren't checked against measurements. In four cells of various glasses, VASP's wavenumbers agreed within about 5 cm⁻¹ (root mean square). So small a cell describes the lowest band poorly, and overstates a localised mode's participation ratio.", "columns": ["per cent of the modes", "their mean diffusivity in mm²/s", "per cent of the conductivity at 300 K", "their mean participation ratio at Γ", "per cent of the infrared intensity at Γ, by the Born charges of cell 4"], "by_wavenumber_per_cm": {"0 to 20": [4.0, 0.513, 14.9, 0.45, 1.3], "20 to 40": [14.0, 0.265, 27.2, 0.51, 5.6], "40 to 60": [17.5, 0.181, 23.1, 0.51, 10.5], "60 to 80": [15.5, 0.128, 14.4, 0.43, 14.8], "80 to 100": [10.7, 0.088, 6.8, 0.31, 14.8], "100 to 120": [8.4, 0.07, 4.2, 0.2, 19.7], "120 to 140": [9.3, 0.057, 3.8, 0.24, 17.6], "140 to 160": [12.3, 0.049, 4.3, 0.26, 11.3], "160 to 180": [8.4, 0.025, 1.4, 0.15, 4.4]}}, "notes_on_the_results": {"remarks": ["2 of the 6 melts showed Bragg peaks at first, and ended amorphous only when cooled again, faster.", "1 of the 6 melts ended with crystallites or stacked layers, and is left out."]}, "run_times": ["r²SCAN+rVV10 relaxation, perturbation theory and Allen–Feldman sums in our DFT code, 4 runs (100 atoms): 2,877 to 6,881 s each on 16 vCPUs (AMD EPYC).", "r²SCAN+rVV10 relaxation, perturbation theory with a field and Allen–Feldman sums in our DFT code, 2 runs (100 atoms): 3,581 to 3,945 s each on 16 vCPUs (AMD EPYC)."]}